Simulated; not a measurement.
{"property": "migration barrier of a dopant or an impurity", "host": "HfSiO4", "host_structure": "zircon-type", "guest": "Sb", "defect": "interstitial Sb", "charge": 3, "unpaired_electrons": 0, "choice_of_charge": "A rough first look in r²SCAN tried the charges +5, +3, +1 and −1. This one was taken as the lowest of those over part of the gap. It needn't be the stable one at a given Fermi level.", "definition": "The highest point of the lowest path that was found on which the guest can travel without end in at least one direction, counted from the defect's lowest form (a form is a relaxed local minimum), at a fixed charge and spin. As for diffusion in equilibrium, the path needn't pass through that form, though a guest that starts there has to get out of it first. The guest may take a host atom's site while that atom stays beside it (within 3.3 Å for the lowest form, unless the path has a lower one, and about 4.7 Å on the way, or 0.3 Å more in the larger cell). It leaves out the energy to form the defect, and any trapping at others.", "method": "Plane-wave PAW DFT in our DFT code, on the host's r²SCAN lattice, with the supercell fixed and all atoms free. Forms were relaxed from many starts and joined by climbing-image elastic bands, in r²SCAN at 420 eV, in 96 sites with one mean-value k-point. The search then went on from its low forms and hops in 324 sites with the Γ point. In all it took 150 relaxations and 144 bands in r²SCAN. r²SCAN's barrier is from single points on the deciding structures, at 520 eV with one mean-value k-point. HSE06's adds to each of those the change from r²SCAN to HSE06 in the 96-site cell, where both relaxed the forms and the bands. HSE06 had no search of its own. The barrier has no spin polarisation. Single points at 420 eV, with the searches' k-points, then tested the lowest form and the highest saddle against r²SCAN's triplet and, if that lay under 2.5 eV above, against a start with opposite spins. Warnings about magnetism can come from those. A charged cell has a uniform background, and no correction, which would nearly cancel in a barrier. There is no zero-point, thermal, spin–orbit or added dispersion term.", "known_errors": "Against measured barriers of interstitials, r²SCAN missed 13 in covalent semiconductors, mostly silicon, by 0.11 eV on average (at worst 0.75 too low); 5 of H, Li and He in TiO₂, SnO₂ and In₂O₃ by 0.42 eV on average (at worst 1.15 too low); and 10 loosely measured ones, most in nitrides, by 0.43 eV on average (at worst 1.15 too low). HSE06 did about as well. None was of a halogen or in HfO₂, ZrO₂ or Al₂O₃, and a measured barrier can include trapping or be along a harder direction. The search can miss a lower form or path. A second one, with other random starts and twice the effort, moved 3 of 97 barriers by over 0.1 eV. VASP, on the same structures, came within 0.02 eV of 18 r²SCAN barriers of closed-shell defects in hosts with a gap, on average, and 0.11 at worst.", "migration_barrier_eV": {"r2SCAN": 1.8, "HSE06": 1.93}, "r2SCAN_barrier_is_for_travel": "along [0 0 1]", "directions": {"about": "These are r²SCAN's as relaxed, and those by extent count from form A. Directions and planes are in the conventional cell, and stand for their equivalents, which together may span more dimensions than one path does. All but the lowest had a lighter search, and so are upper bounds.", "r2SCAN_barriers_by_extent_of_travel_eV": {"along [0 0 1]": 1.8, "in all three dimensions": 2.4}, "if_it_never_rests_on_a_host_site": {"r2SCAN_barrier_eV": 1.77, "from_a_form_whose_r2SCAN_energy_is_eV": 0.04, "which_is": "Sb 0.7 Å from a site of Hf, with a displaced Hf atom 2.6 Å from it. Nearest to the guest are 4 O at 1.91 to 2.12 Å."}}, "path": {"about": "Structures and energies here are r²SCAN's as relaxed, before the final single points, and energies count from form A. A letter stands for all of a form's copies by symmetry, and a hop may be taken either way. Up to five of the lowest forms are listed, with those on the path. Other atoms than those named may lie well off their sites.", "forms": {"A": {"r2SCAN_energy_eV": 0.0, "is": "Sb 0.6 Å from a site of Hf, with a displaced Hf atom 2.7 Å from it. Nearest to the guest are 4 O at 1.91 to 2.20 Å."}, "B": {"r2SCAN_energy_eV": 0.04, "is": "Sb 0.7 Å from a site of Hf, with a displaced Hf atom 2.6 Å from it. Nearest to the guest are 4 O at 1.91 to 2.12 Å."}, "C": {"r2SCAN_energy_eV": 0.85, "is": "Sb between the sites, with a displaced Si atom 3.2 Å from it. Nearest to the guest are 2 O at 1.92 to 1.93 Å and 1 O at 2.27 Å."}, "D": {"r2SCAN_energy_eV": 0.88, "is": "Sb 0.4 Å from a site of Hf, with a displaced Hf atom 2.8 Å from it. Nearest to the guest are 3 O at 1.96 to 2.05 Å and 1 O at 2.33 Å."}, "E": {"r2SCAN_energy_eV": 1.0, "is": "Sb between the sites, with a displaced Si atom 3.0 Å from it. Nearest to the guest are 2 O at 1.90 to 1.98 Å and 2 O at 2.18 to 2.31 Å."}, "F": {"r2SCAN_energy_eV": 1.51, "is": "Sb between the sites. Nearest to the guest are 6 O at 2.05 to 2.36 Å."}}, "hops": [{"hop": 1, "between": ["F", "F"], "largest_moves": "Sb by 1.4 Å", "r2SCAN_energies_along_it_eV": [1.51, 1.59, 1.8, 1.59, 1.51], "is_the_highest": true}, {"hop": 2, "between": ["F", "F"], "largest_moves": "O by 0.6 Å, O by 0.6 Å and Sb by 0.5 Å", "r2SCAN_energies_along_it_eV": [1.51, 1.54, 1.59, 1.54, 1.51]}], "a_sequence_of_hops_that_repeats": [1, 2], "at_the_highest_saddle": "Nearest to the guest are 4 O at 2.08 to 2.19 Å and 2 O at 2.52 Å.", "r2SCAN_top_of_the_lowest_path_found_that_passes_through_A_as_relaxed_eV": 2.47}, "r2SCAN_as_relaxed_by_sites_in_the_supercell_eV": {"96": 1.71, "324": 1.8, "96, for the larger cell's form and saddle": 1.63}, "structures": {"about": "The cells are the host's r²SCAN ones. The atoms are those within 4.5 Å of the guest, in Å from it, as r²SCAN relaxed them. The saddle needn't lie beside the lowest form.", "space_group": "I4_1/amd (141)", "conventional_cell_ang": [[6.582, 0.0, 0.0], [0.0, 6.582, 0.0], [0.0, 0.0, 5.971]], "supercell_ang": [[-9.872, 9.872, 8.957], [9.872, -9.872, 8.957], [9.872, 9.872, -8.957]], "lowest_form": ["Sb 0.00 0.00 0.00", "O 1.86 -0.30 -0.34", "O -0.31 1.85 0.44", "O -0.29 0.80 -1.88", "O 0.82 -0.28 2.02", "O -0.53 -1.74 -1.85", "Hf -1.76 -1.95 0.49", "O -2.71 -0.38 -0.34", "O 0.05 -2.75 0.48", "O -1.75 -0.62 2.11", "Si -0.44 -0.50 -2.91", "Si -0.42 -0.44 3.08", "Hf -0.39 3.00 -1.49", "Si 3.04 -0.40 -1.47", "Hf 2.98 -0.41 1.62", "Si -0.38 3.02 1.59", "O 1.68 2.87 -1.02", "O 2.89 1.66 1.15", "O -2.46 2.87 -1.01", "O 2.88 -2.48 1.13", "O 2.95 0.81 -2.53", "O 0.82 2.92 2.65", "O 0.80 -0.51 -3.97", "Si 2.90 2.88 0.06", "Hf -0.24 -3.85 -1.52", "O 2.91 -1.64 -2.49", "Si -3.89 -0.39 -1.46", "O -1.62 2.89 2.61", "O -0.48 0.79 4.12", "O 4.19 -0.43 -0.35", "O -0.41 4.18 0.48", "O -3.71 1.71 1.15", "Si -0.22 -3.96 1.57", "Hf -3.95 -0.25 1.64", "O 1.76 -3.77 -1.08", "O -1.65 -0.40 -3.97", "O -2.38 -3.56 -0.75", "O -0.33 -1.67 4.12", "O -1.65 -3.50 2.23"], "highest_saddle": ["Sb 0.00 0.00 0.00", "O -1.80 0.47 -0.92", "O -0.47 1.80 0.92", "O -0.52 -2.08 0.43", "O 2.08 0.52 -0.43", "O 0.46 -1.65 -1.84", "O 1.65 -0.46 1.84", "Si -1.88 1.88 0.00", "Hf 1.95 -1.95 0.00", "O -1.54 -0.42 2.31", "O 0.42 1.54 -2.31", "Si -1.75 -1.82 1.51", "Si 1.82 1.75 -1.51", "Hf 1.91 1.77 1.57", "Hf -1.77 -1.91 -1.57", "O -2.90 -1.78 0.38", "O 1.78 2.90 -0.38", "O -2.92 1.77 1.17", "O -1.77 2.92 -1.17", "O 0.49 1.62 3.32", "O -1.62 -0.49 -3.32", "Si 1.67 -1.67 2.97", "Si 1.67 -1.67 -2.97", "Hf -1.65 1.63 3.04", "Hf -1.63 1.65 -3.04", "O 1.76 -2.91 1.90", "O 2.91 -1.76 -1.90", "O 1.71 -3.85 -0.43", "O 3.85 -1.71 0.43", "O -1.73 -2.92 2.66", "O 2.92 1.73 -2.66", "O -1.66 -3.86 -1.13", "O 3.86 1.66 1.13", "O 0.44 -1.69 4.01", "O 1.69 -0.44 -4.01"]}, "warnings_in_any_run_including_those_set_aside": {"cutoff_below_recommended": "The cutoff of 420 eV is below the recommended 500 eV.", "changed_orbitals": "An atom's p, d or f electrons moved to other orbitals or atoms between two SCF runs.", "barrier_in_doubt": "The path is highest at an end point, so it has no barrier, to the accuracy of force_tolerance.", "neb_end_point": "The first end point is at least 0.183 eV higher than another geometry on the same side of the energy maximum, so the barrier from this end point is underestimated."}, "run_times": ["a first look at one charge, with several r²SCAN relaxations side by side, in our DFT code (97 atoms): 249 s on 16 vCPUs (AMD EPYC).", "a stretch of the search, which is many r²SCAN relaxations and elastic bands, in our DFT code, 4 runs (97 to 325 atoms): 4,756 to 6,356 s each on 16 vCPUs (AMD EPYC).", "r²SCAN single point, in our DFT code, 2 runs (97 atoms): 26 to 30 s each on 16 vCPUs (AMD EPYC).", "r²SCAN single point, at the higher cutoff and on the finer mesh, in our DFT code, 3 runs (325 atoms): 139 to 164 s each on 16 vCPUs (AMD EPYC).", "relaxations in r²SCAN and then in HSE06, in our DFT code, 2 runs (97 atoms): 121 to 127 s each on 16 vCPUs (AMD EPYC).", "elastic bands in r²SCAN and then in HSE06, with their ends' relaxations, in our DFT code (97 atoms): 521 s on 16 vCPUs (AMD EPYC).", "HSE06 single point, in our DFT code (97 atoms): 63 s on 16 vCPUs (AMD EPYC).", "r²SCAN single points that test a closed shell against spin-polarised states, in our DFT code, 3 runs (97 to 325 atoms): 69 to 453 s each on 16 vCPUs (AMD EPYC)."]}